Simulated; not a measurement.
{"step": "SiH2Cl2* → SiH2Cl* + Cl*", "face": "W(110)", "about": "Part of a network of reactions for the thermal atomic layer deposition of W on itself. The slab was cut from the crystal at rev-vdW-DF2's lattice (a = 3.172 Å), and is 6.7 Å thick, with its lowest 50% of atoms held. In rev-vdW-DF2's tests of this slab with Cl, CO and an adatom, a finer k-mesh than the energies' moved an energy of adsorption by up to 0.04 eV (2.1%), a wider cell (where the site was the same) by 0.010 eV (0.5%), and more held layers by 0.02 eV (0.8%), where the percentages are of those energies' mean size.", "method": "Plane-wave PAW DFT in our DFT code. rev-vdW-DF2 made the structures and vibrations, from starts that learned potentials proposed, and r²SCAN+rVV10, optB88-vdW and RPBE are single points on those structures. optB88-vdW is close kin to rev-vdW-DF2, so their agreement shows little, and RPBE has no dispersion, so it binds large fragments too weakly. A star marks what is adsorbed. Each fragment is alone in its cell on a clean face, where a film that grows is crowded and rough. Energies are electronic, with no zero-point energy unless they say so. The slab is W64, with its lowest 32 atoms held, in a cell of 1.14 nm² by 25 Å, with a dipole correction. Its k-mesh is 3×3 for structures and 3×3 for energies, which are extrapolated from a Gaussian smearing of 0.2 eV. Each energy had a search for lower electronic states. rev-vdW-DF2's also tested for a magnet, and the other methods have spin only where it found one. Wavenumbers are with the slab held still, so by the reduced mass the stretch of a bond to one of its atoms is too low, by up to about half where that atom is much the lighter. Reactants and products are each at their lowest found, and apart, from runs that aren't among those timed here. For a metal complex that any cycle doses, a whole silane, H2, O2, O3 and N2O, that is only among the forms in which it lands from the gas. Free molecules and solids were relaxed in rev-vdW-DF2 too, in cells and meshes of their own, and each method has one cutoff for them and the slab. Atoms count as bonded within 1.22 times the sum of their covalent radii plus 0.1 Å, and hollows of different stacking aren't told apart.", "search": "The learned potential PET-MAD began 18 scans and 40 guesses with the bonds half made, and refined the lowest, which it also tried at 24 other places. Another learned potential climbed from 32 copies of the lowest tops. DFT tried 2 of the lowest paths, and a lower one may exist. Moves between sites and conformers are taken to be faster than the step. One calculator jumped between all these structures, which is the likely cause of any warning on its trajectory's energy.", "known_errors": ["Against 15 barriers of small molecules on Ru, Rh, Ir and NiAl, derived from measurements (three are those of functionals that match molecular beams, one of them RPBE), the mean absolute error was 0.41 eV (46% of the mean size) in rev-vdW-DF2, 0.50 (55%) in r²SCAN+rVV10, 0.35 (39%) in optB88-vdW and 0.16 (18%) in RPBE. On average rev-vdW-DF2 put the 7 from the gas 0.56 eV (77%) too low, the 5 splittings on the surface 0.29 eV (31%) too low and the 3 recombinations 0.28 eV (22%) too high. In rev-vdW-DF2, 29 differences between them of over 0.2 eV (0.87 on average) were 58% off, and 86% had the right sign. So rev-vdW-DF2 missed our pass mark (0.2 eV and 25%, with differences under 50% off and 85% right in sign). RPBE met it. Trends between faces are barely tested. No measured case had a halogen, a precursor or a large ligand, or was on Mo or a silicide.", "A random 162 steps were searched again on PET-MAD alone, about three times as hard and from another seed. In rev-vdW-DF2 its top was over 0.1 eV lower (about 14% of a typical barrier) in 24, and that much higher in 11. Only 10 of the lower ones were converged saddles that lead to the products, and those were at most 0.5 eV lower.", "As a test of the program alone, VASP made r²SCAN+rVV10 single points on the same structures for 1099 steps of smaller fragments without spin. Its barriers differed from our DFT code's by a mean 0.004 eV (0.6% of their mean size), and by at most 0.03."], "outcome": "The top is a saddle that was converged on DFT's forces, with a negative curvature along its mode. DFT relaxations from its two sides gave the structures before and after it. Those could stop at 0.05 eV/Å, so either may be a shelf and no true minimum.", "top_above_the_reactants_eV": {"rev-vdW-DF2": 0.03, "r²SCAN+rVV10": 0.04, "optB88-vdW": 0.04, "RPBE": 0.04, "range": "0.01 eV, of values near zero (0.01 eV without RPBE)"}, "top_above_the_free_molecule_eV": {"rev-vdW-DF2": -2.71, "r²SCAN+rVV10": -3.12, "optB88-vdW": -2.53, "RPBE": -1.79, "range": "1.33 eV, 52% of their mean size (0.59 eV without RPBE)", "signs": "agree"}, "reaction_energy_eV": {"rev-vdW-DF2": -0.81, "r²SCAN+rVV10": -0.9, "optB88-vdW": -0.77, "RPBE": -0.74, "range": "0.16 eV, 20% of their mean size (0.13 eV without RPBE)", "signs": "agree"}, "rates": {"about": "By transition-state theory, at kT/h over the highest in free energy of the top and the two sides, with no tunnelling, diffusion or count of equivalent paths. Where two fragments meet, a constant is per site, and is to be multiplied by both coverages. The adsorbate's atoms vibrate harmonically on a rigid slab, with imaginary modes and those under 50 cm⁻¹ raised to that, which understates the entropy of what is loosely bound.", "°C": [200, 300, 400], "forward": {"rev-vdW-DF2_zero_point_change_to_the_top_eV": -0.02, "rev-vdW-DF2_prefactor_over_the_top_at_300_°C_per_s": "5.0e+12", "log10_rate_constant_per_s": {"rev-vdW-DF2": [12.5, 12.6, 12.6], "r²SCAN+rVV10": [12.4, 12.5, 12.6], "optB88-vdW": [12.5, 12.6, 12.6], "RPBE": [12.4, 12.5, 12.5], "range": [0.1, 0.1, 0.1], "range_without_RPBE": [0.1, 0.1, 0.0]}}, "backward": {"rev-vdW-DF2_zero_point_change_to_the_top_eV": -0.01, "rev-vdW-DF2_prefactor_over_the_top_at_300_°C_per_s": "6.3e+12", "log10_rate_constant_per_s": {"rev-vdW-DF2": [4.0, 5.5, 6.6], "r²SCAN+rVV10": [2.8, 4.6, 5.8], "optB88-vdW": [4.3, 5.8, 6.8], "RPBE": [4.5, 6.0, 7.0], "range": [1.7, 1.4, 1.2], "range_without_RPBE": [1.5, 1.2, 1.0]}}, "from_the_gas": {"about": "Of an ideal gas that is trapped at every collision, and then either leaves or takes this step, on 15 sites a nm².", "collisions_per_site_and_s_at_10_Pa": [8000.0, 7300.0, 6700.0], "log10_chance_per_collision": {"rev-vdW-DF2": [0.0, 0.0, 0.0], "r²SCAN+rVV10": [0.0, 0.0, 0.0], "optB88-vdW": [0.0, 0.0, 0.0], "RPBE": [0.0, 0.0, 0.0], "range": [0.0, 0.0, 0.0], "range_without_RPBE": [0.0, 0.0, 0.0]}}}, "in_rev-vdW-DF2": {"apart": {"SiH2Cl2*": "Si to 4 W; H to 1 W (×2); Cl to 1 W", "Cl*": "Cl to 3 W", "SiH2Cl*": "Si to 3 W; H to 1 W (×2)"}, "along_the_path": {"before": {"eV_against_the_top_on_the_structures_mesh": -0.04, "parting_Si2–Cl5_Å": 2.26, "bonded": "Si to 4 W; H to 1 W (×2); Cl to 1 W"}, "top": {"eV_against_the_top_on_the_structures_mesh": 0.0, "parting_Si2–Cl5_Å": 2.56, "bonded": "Si to 4 W; H to 1 W (×2); Cl to 1 W"}, "after": {"eV_against_the_top_on_the_structures_mesh": -0.76, "parting_Si2–Cl5_Å": 4.23, "bonded": "Si to 3 W; H to 1 W (×2); Cl to 3 W"}}, "at_the_top": {"bonds_to_the_slab_Å": {"Si2–W(s)": [2.49, 2.49, 2.93, 2.95], "H3–W(s)": [1.83], "H4–W(s)": [1.83], "Cl5–W(s)": [2.49]}, "own_bonds_Å": {"Cl1–Si2": 2.06, "Si2–H3": 1.74, "Si2–H4": 1.74, "Si2–Cl5": 2.56}, "bader_charge_e": -0.92, "bader_charges_e": {"Cl1": -0.72, "Si2": 1.35, "H3": -0.48, "H4": -0.48, "Cl5": -0.59}, "work_function_eV": {"clean": 5.02, "with_it": 5.17}, "d_band_centre_of_the_bonded_atoms_when_clean_eV": 0.0, "largest_move_of_a_slab_atom_Å": 0.09, "wavenumbers_cm-1": "125i 65 77 90 131 221 256 266 440 453 567 939 985 1594 1598", "structure_Å": "Cl1 0.00 0.00 3.88; Si2 -0.54 0.38 1.93; H3 -1.73 -0.88 1.86; H4 0.26 1.93 1.86; Cl5 -2.57 1.81 2.56; W(s) -2.40 1.70 0.08; W(s) -1.48 -0.95 0.04; W(s) 0.40 1.71 0.04; W(s) 1.30 -0.92 0.03"}}, "doubts": ["Some of these results are doubtful; see the notes after them."], "notes_on_the_results": {"doubts": ["On PET-MAD the molecule broke as it landed in 71 of 112 tries, so it probably also has a faster way to split than this one."]}, "run_times": ["a search for a fragment's poses with the learned potential PET-MAD (69 atoms): 367 s on 16 vCPUs (AMD EPYC).", "a search for a step's saddles with the learned potential PET-MAD (69 atoms): 484 s on 16 vCPUs (Intel Xeon).", "rev-vdW-DF2 search for a saddle and its ends in our DFT code, with the learned potential PET-MAD choosing the steps, 2 runs (69 atoms): 506 to 1,819 s each on 16 vCPUs (AMD EPYC, Intel Xeon).", "rev-vdW-DF2 relaxation of a slab in our DFT code (64 atoms): 78 s on 16 vCPUs (Intel Xeon).", "rev-vdW-DF2 single point on a slab in our DFT code, with a search for lower electronic states, 3 runs (64 to 69 atoms): 122 to 330 s each on 16 vCPUs (AMD EPYC, Intel Xeon).", "r²SCAN+rVV10 single point on a slab in our DFT code, with a search for lower electronic states, 2 runs (64 to 69 atoms): 151 to 213 s each on 16 vCPUs (AMD EPYC).", "optB88-vdW single point on a slab in our DFT code, with a search for lower electronic states, 2 runs (64 to 69 atoms): 45 to 77 s each on 16 vCPUs (AMD EPYC).", "RPBE single point on a slab in our DFT code, with a search for lower electronic states, 2 runs (64 to 69 atoms): 29 to 60 s each on 16 vCPUs (AMD EPYC, Intel Xeon).", "searches for saddles and their ends with a learned potential, and not DFT (69 atoms): 16 s on one shared H100.", "rev-vdW-DF2 force constants of an adsorbate by finite differences in our DFT code (69 atoms): 546 s on 16 vCPUs (AMD EPYC)."]}